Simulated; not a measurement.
{"property": "adsorption energy", "adsorbate": "SiMe3(NHSiMe3)", "adsorbate_name": "hexamethyldisilazane", "adsorbate_formula": "C6H19NSi2", "surface": "bare Pd(111)", "series": ["Adsorption of trimethylsilyl compounds, Me3SiX, on bare Pd(111), changing the group X", "Adsorption of SiMe3(NHSiMe3) on the close-packed faces of bare metals, changing the metal"], "definition": "The energy of the slab with one adsorbate, less those of the relaxed clean slab and the free adsorbate, so that a negative one means binding. It has no zero-point, thermal or spin–orbit term.", "method": "Plane-wave PAW DFT, with a dipole correction and Gaussian smearing of 0.2 eV, extrapolated to none. r²SCAN+rVV10 relaxed the slabs at a cutoff of 570 eV with a shifted 2×2 mesh, and their energies are single points with a shifted 3×3 mesh. rev-vdW-DF2 and vdW-DF2 each relaxed the lowest structure and its references again, with no search of its own (so a looser form may be lower in it) and with the slab scaled to its own lattice, at 510 eV (570 for vdW-DF2). The free adsorbate is in a box, at Γ with 0.01 eV of smearing, relaxed from a conformer that the learned potential OrbMol chose. The DFT code's cutoffs are the middle of a smooth edge, and its single points have its search for lower electronic states. The slab's runs have no spin, though r²SCAN+rVV10 would lower the clean one's free energy at this smearing by 0.43 eV by making it magnetic, which is probably an artefact.", "slab": "The slab was cut from the bulk crystal, with 4 atomic layers. The lowest 2 are held at the bulk's places. Its cell has 64 Pd, and one adsorbate on one side, which is 0.95 per nm².", "search": "The learned potential PET-MAD with D3 and another learned potential proposed poses from 240 starts and 48 further moves. DFT took a few steps in 10 trials, and went on to relax 4. The search was for the whole molecule, and didn't look for its reactions, whose products may lie much lower. Starts were put in contact, so a barrier may lie between the gas and a structure here.", "known_errors": "Against 16 measured energies of NH₃ and small organic molecules on Cu, Ag, Au and Pt, r²SCAN+rVV10 failed our check. It missed them by 0.22 eV on average (31% of their mean), always binding too strongly, and changes between like cases by 0.22 eV (42%). The other methods' errors in the energies were 11% in rev-vdW-DF2, 34% in vdW-DF2 and 55% in RPBE (4 cases). None of those adsorbates had Si. Against the RPA on its own structures, on Cu, Ru, Mo and TiN, r²SCAN+rVV10 bound molecules more strongly by 0.42 eV on average (44%, in 38 cases), and atoms and radicals by 0.45 eV (12%, in 17). rev-vdW-DF2 did so by 21% and 13%. In 70 random cases, two searches that were at least as thorough as this one differed by over 0.05 eV in five (by up to 1.2 eV, or about 50%), and in a sixth only one of them found a minimum with the molecule whole. So a lower structure is missed in a few per cent or more. In 25 cases, 1.3 to 2 times the area moved the energy by 0.02 eV on average (1%), and 0.19 at most. On ten metallic faces two more held layers moved CO's and O's energies by 0.06 eV on average (2%), and by 0.13 at most.", "adsorption_energy_eV": {"r²SCAN+rVV10": -1.26, "rev-vdW-DF2": -0.97, "vdW-DF2": -0.8}, "agreement": "The 3 functionals agree on the sign. They span 0.46 eV, or 37% of r²SCAN+rVV10's value.", "log10_of_the_desorption_rate_per_s": {"about": "Only an estimate, which takes the binding energy for the barrier. Its prefactor of 1e16 per second is assumed, and could be off by two or three powers of ten. Each 0.1 eV of error in the energy is about another, and r²SCAN+rVV10 mostly binds too strongly, so the true rate is probably higher, and may lie outside the range. A reaction may come first.", "150 °C": {"r²SCAN+rVV10": 1, "range_over_the_functionals": [1, 6]}, "300 °C": {"r²SCAN+rVV10": 5, "range_over_the_functionals": [5, 9]}}, "in_r²SCAN+rVV10": {"geometry": {"about": "A bond here is a distance within 0.4 Å of the sum of two covalent radii, or 0.3 Å with H, and a partial one within about 0.7 Å.", "binding": "Its H is near enough to the surface's Pd for a long or partial bond.", "bonds_to_the_surface": {"adsorbate H (which had bonds to 1 C) to surface Pd": {"ang": [2.07], "bond_index_ICOBI": [0.04]}}, "height_of_its_lowest_C_over_the_outermost_Pd_ang": 2.94, "its_most_changed_bonds_free_and_adsorbed_ang": {"C–H": [[1.092, 1.114], [1.092, 1.11], [1.092, 1.11], [1.093, 1.107]], "N–H": [[1.01, 1.021]]}, "largest_move_in_the_slab_but_for_H_ang": {"Pd": 0.02}, "shortest_distance_to_its_periodic_images_ang": 3.53}, "parts_of_the_energy_eV": {"straining_the_slab": 0.0, "straining_the_adsorbate": 0.12, "between_its_periodic_images_without_the_slab": -0.02, "joining_the_two_in_those_shapes": -1.36}, "rVV10's_term_within_the_whole_eV": -0.76, "bader_charges_e": {"net_on_the_adsorbate's_atoms": 0.03, "at_its_closest_bonds_before_and_after": {"adsorbate H (which had bonds to 1 C)": [-0.01, -0.01], "surface Pd": [-0.03, 0.0]}}, "dipole_of_the_free_adsorbate_debye": 0.47, "work_function_clean_and_covered_eV": [5.33, 4.59], "d_band_centre_of_the_clean_site_from_the_fermi_level_eV": {"Pd": -1.82}, "structure": {"about": "In Å, from the slab's nearest atom, with z along the outward normal.", "cell_ang": [[11.004, 0.0, 0.0], [-5.502, 9.529, 0.0], [0.0, 0.0, 31.0]], "adsorbate": ["Si -1.77 -0.57 3.76", "C -0.19 0.05 2.94", "H -0.48 0.49 1.95", "H 0.30 0.86 3.48", "H 0.53 -0.75 2.77", "C -3.17 0.57 3.28", "H -3.41 0.44 2.20", "H -2.91 1.62 3.42", "H -4.09 0.36 3.83", "C -1.49 -0.50 5.61", "H -0.58 -1.02 5.91", "H -2.32 -0.92 6.17", "H -1.37 0.55 5.91", "C -2.99 -4.96 3.13", "Si -1.72 -3.76 3.79", "C -0.02 -4.23 3.17", "C -1.70 -3.89 5.66", "N -2.18 -2.17 3.26", "H -3.94 -4.89 3.67", "H -2.65 -6.00 3.18", "H -3.22 -4.75 2.07", "H 0.00 -4.14 2.06", "H 0.76 -3.55 3.53", "H 0.27 -5.25 3.42", "H -1.54 -4.94 5.94", "H -2.65 -3.57 6.09", "H -0.90 -3.31 6.12", "H -2.80 -2.19 2.45"], "nearest_atoms_of_the_slab": ["Pd 0.00 0.00 0.00", "Pd -2.76 -4.77 -0.01", "Pd 0.00 -4.77 0.00", "Pd -2.77 0.00 -0.01", "Pd -4.14 -2.38 -0.01", "Pd -1.39 -2.38 0.01", "Pd -1.39 2.39 -0.02", "Pd -4.14 2.38 -0.01", "Pd 1.38 -2.39 -0.01", "Pd -5.51 0.00 -0.01", "Pd -5.51 -4.76 -0.01", "Pd 1.37 2.38 -0.02", "Pd 2.75 -4.77 -0.01", "Pd -1.38 -7.16 -0.01", "Pd 2.75 0.00 -0.01"]}}, "as_the_other_functionals_relaxed_it": {"rev-vdW-DF2": {"lattice_longer_by_percent": 0.6, "distance_from_its_H_to_Pd_ang": 2.16}, "vdW-DF2": {"lattice_longer_by_percent": 5.1, "binding": "No atom of it is within bonding distance of the surface, and it has no ordinary hydrogen bond.", "distance_from_its_H_to_Pd_ang": 2.41}}, "orbital_levels_from_the_vacuum_eV": {"about": "An empty level within 1.2 eV of the vacuum is left out.", "r²SCAN+rVV10": {"free_adsorbate": {"highest_filled": -5.75}}}, "runs_below": "They are those on the slab with its adsorbate, and any that ran out of memory. The references' had like inputs, and are left out with their warnings. The first steps were stopped after six on purpose, which the DFT code can call a failure.", "run_times": ["run in the DFT code that needed more memory, 2 runs: 43 to 1,718 s each on 8 vCPUs (AMD EPYC, Intel Xeon).", "relaxations with a learned potential, and not DFT (92 atoms): 26 s on one shared H100.", "search for poses with the learned potential PET-MAD-S 1.6.0 and D3 (92 atoms): 1,298 s on 16 vCPUs (AMD EPYC).", "r²SCAN+rVV10 first steps from several poses in the DFT code, 3 runs (92 atoms): 746 to 1,452 s each on 8 vCPUs (AMD EPYC, Intel Xeon).", "r²SCAN+rVV10 relaxation, 3 runs (92 atoms): 127 to 224 s each on 8 vCPUs (AMD EPYC, Intel Xeon).", "r²SCAN+rVV10 single point (92 atoms): 846 s on 16 vCPUs (Intel Xeon).", "r²SCAN+rVV10 single point, 3 runs (92 atoms): 414 to 1,137 s each on 8 vCPUs (AMD EPYC, Intel Xeon).", "rev-vdW-DF2 relaxation (92 atoms): 570 s on 8 vCPUs (Intel Xeon).", "rev-vdW-DF2 single point (92 atoms): 71 s on 16 vCPUs (AMD EPYC).", "vdW-DF2 relaxation (92 atoms): 554 s on 8 vCPUs (AMD EPYC).", "vdW-DF2 single point (92 atoms): 106 s on 16 vCPUs (Intel Xeon)."]}